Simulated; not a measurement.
{"formula": "Hf4RhPd", "space_group": "Cmmm", "property": "optical response and colour of a metal", "method": {"name": "r²SCAN", "program": "dft", "known_error": "In our tests on 21 metals, its reflectance near 633 nm missed the measured one by 4 percentage points in the median, but by 19 to 28 in copper, TiN and AuAl₂, and in an earlier test by 38 in VN."}, "notes": ["The spectrum is that of independent particles, without local fields or spin–orbit coupling. The free electrons' damping isn't calculated, but taken as 0.1 eV. The transitions between bands are smeared by 0.1 eV, and their lifetimes, which would smooth peaks and dips, are left out.", "A reflectance is a flat surface's at normal incidence, and the colour is that of its mirror reflection in daylight. They and ε are means over polarisations. The film is free-standing and has that mean ε, and the sunlight is AM1.5G. The sphere is far smaller than the wavelength, and a value for a range is a mean over photon energy.", "The lowest plasmon is taken as the first energy at which ε₁ rises through zero with an ε₂ under 2, or under 5 if that zero is sharp. The strongest peak of energy loss can lie far higher. Over 8 eV ε₁ often grazes zero, so the plasmon can be many eV wide, and another zero could have counted. Its energy hasn't been tested against measurement."], "values": {"unscreened_plasma_energy_of_free_electrons_eV": 4.44, "least_unscreened_plasma_energy_over_polarisations_eV": 4.25, "polarisation_of_plasmon_and_onset": "none, as they are those of the mean ε", "lowest_plasmon_eV": 15.82, "interband_onset_eV": null, "reflectance_percent": {"450 nm": 52, "550 nm": 55, "633 nm": 59, "650 nm": 58}, "permittivity_at_633_nm": {"ε1": -0.84, "ε2": 27}, "interband_ε2": {"0.5 eV": 49, "0.75 eV": 42, "1 eV": 27, "1.25 eV": 25, "1.5 eV": 27, "2 eV": 26, "3 eV": 16, "5 eV": 9.7}, "plasmonic_quality_−ε1/ε2_at_633_nm": 0.03, "colour_CIELAB": {"L*": 80, "a*": 1, "b*": 4, "C*": 5}, "sunlight_absorbed_by_an_opaque_piece_percent": 41, "daylight_through_a_10_nm_film_percent": 21, "width_of_hyperbolic_range_eV": 0.0, "absorption_of_a_small_sphere_in_water_um2_per_um3": {"400 to 700 nm": 14, "700 to 1350 nm": 5.1}, "mean_interband_ε2_from_800_to_2500_nm": 32}, "structure": {"cell": {"a": 4.628, "b": 10.606, "c": 4.625}, "sites": [["Hf", "4i", 0, 0.3432, 0], ["Hf", "4j", 0, 0.1557, 0.5], ["Rh", "2a", 0, 0, 0], ["Pd", "2c", 0.5, 0, 0.5]], "relaxed_in": "r²SCAN", "starting_structure": "a calculated one from the Open Quantum Materials Database"}, "ground_state": {"method": "r²SCAN", "program": "dft", "energy_above_hull_meV_per_atom": 0, "magnetic_order": "none"}, "notes_on_the_results": {"notes": ["The free electrons' plasma energy is 4.44 eV (4.6 along a, 4.2 along b and 4.5 along c). The mean ε₁ first rises through zero at 1.17 eV, but with an ε₂ of 25 that is too damped to count as a plasmon. The lowest zero that is sharp, or has little loss, is the plasmon at 15.82 eV.", "Up to 8 eV, the mean ε₂ of the transitions between bands has a local peak of 11 at 4.7 eV. It is already over 1 at 0.3 eV, the lowest energy that is looked at, so no onset is given. A clear window, in which it stays under 1 just above the plasmon, is looked for only where the plasmon lies under 5 eV.", "At 633 nm, depending on the polarisation, it reflects 60% along a, 57% along b and 59% along c, a contrast of 3 points.", "The absorption of a small sphere of it in water has no strong, clear peak between 0.5 and 5 eV, but rises to 52 μm² per μm³ by 5 eV. The sphere's plasmon needs ε₁ near −3.5 and a small ε₂.", "From 3.76 eV to 4.34 eV, ε₁ is negative for one polarisation and positive for another, and that is the widest of several such stretches. But to count as hyperbolic it has to be larger in size than ε₂ in both, and no such range is 0.05 eV wide. Within that stretch it comes nearest at 3.92 eV, where ε is −1.3 + 8.7i along a, 1.4 + 8.2i along b and −1.4 + 8.9i along c."]}, "run_times": {"this_property": ["r²SCAN single point with independent-particle optics (6 atoms, 504 k-points, 252-point k-mesh for the optics, 135 bands, k·p interpolation between the k-points): 92 s on 4 vCPUs (AMD EPYC)."]}}